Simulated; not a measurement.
{"formula": "Rb3CeY2O6", "space_group": "C2/m", "property": "Bader charges", "method": {"name": "r²SCAN+U (U = 1 eV on Ce), with Bader's analysis of the density", "program": "our DFT code", "known_error": "In our tests on over 100 crystals, our DFT code's and VASP's mean charges of an element differed by 0.01 e in the median, and by about 0.3 e at most, in perchlorates, where our DFT code's match a calculation with all the electrons."}, "notes": ["A Bader charge is not an oxidation state: in a salt it's usually smaller, and in an alloy it also counts how the atoms share the space.", "Our own script averages the atoms' charges, and gives any maximum of the density on a bond between two like atoms of a non-metal or metalloid to those atoms.", "The remaining notes are on the crystal's structure and ground state.", "In our tests on UO₂, CeO₂ and CeF₃, the gap in r²SCAN+U was about 1 to 3 eV too narrow (against the measured gaps in Chen and Kaltsoyannis, J. Phys. Chem. C 126, 11426, 2022; Lukens et al., Chemical Science, 2023; and Itoh et al., Journal of Luminescence, 2009).", "r²SCAN+U can choose the wrong magnetic order, or give one to a crystal that really has none."], "caution": "The crystal's structure or ground state is in some doubt; see the notes after the results.", "structure": {"cell": {"a": 6.146, "b": 10.646, "c": 6.83, "beta": 107.45}, "sites": [["Rb", "2a", 0, 0, 0], ["Rb", "4g", 0, 0.3328, 0], ["Ce", "2d", 0, 0.5, 0.5], ["Y", "4h", 0, 0.1666, 0.5], ["O", "4i", 0.214, 0, 0.6773], ["O", "8j", 0.2318, 0.3274, 0.6776]], "relaxed_in": "r²SCAN+U (U = 1 eV on Ce)", "starting_structure": "a calculated one from the Alexandria database"}, "values": {"mean_charges_e": {"Rb": 0.8, "Ce": 2.03, "Y": 2.17, "O": -1.46}, "mean_basin_volumes_Å3": {"Rb": 23.6, "Ce": 18.3, "Y": 13.0, "O": 16.3}}, "ground_state": {"method": "r²SCAN+U", "program": "our DFT code", "energy_above_hull_meV_per_atom": 7, "magnetic_order": "ferromagnetic", "kind_of_order_is_decided_in_this_method": false}, "notes_on_the_results": {"notes": ["The remaining notes are on the crystal's structure and ground state.", "The magnetic order is undecided, since the lowest states are too close to rank with confidence."]}, "run_times": {"this_property": ["Our DFT code, r²SCAN+U single point with Bader charges (12 atoms, 192 k-points, spin-polarised): 46 s on 16 vCPUs (Intel Xeon)."]}}